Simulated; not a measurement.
{"formula": "CuAl2O4", "space_group": "Fd-3m", "property": "band gap", "method": {"name": "HSE06, without phonons or spin–orbit coupling", "program": "dft", "known_error": "In our tests on nine magnetic oxides of copper, HSE06's gap was always wider than the measured one, by 1.4 eV on average."}, "notes": ["HSE06's band edges were sought on its k-mesh, at points where the ground state's bands lie at or near their edges, and where its own levels pointed to a narrower gap. So a place that symmetry doesn't fix is usually taken from those bands, and is only rough.", "Excitations within a partly filled d shell can absorb light far below this gap.", "Coordinates of k are in the reciprocal axes of the conventional cell.", "The remaining notes are on the crystal's structure and ground state.", "A real form can lie above another if it is made at high pressure or temperature. DFT can also misrank two forms, as r²SCAN puts rutile above anatase, and hcp Co above bcc.", "Without a U, r²SCAN can turn an insulating oxide or halide with moments into a metal.", "r²SCAN can give a metal moments that are too large, or that the real one lacks, and can choose the wrong order."], "caution": "The crystal's structure or ground state is in some doubt; see the notes after the results.", "values": {"band_gap_eV": 2.67, "gap_type": "indirect", "valence_top_at": "Γ", "conduction_bottom_at": "L", "least_direct_gap_eV": 2.93, "least_direct_gap_at": "near k = (0.47, 0.47, 0.31)", "sizes_of_the_largest_moments_within_atomic_spheres_μB": {"Cu": 0.78}}, "structure": {"origin_choice": 2, "cell": {"a": 8.081}, "sites": [["Cu", "8a", 0.125, 0.125, 0.125], ["Al", "16d", 0.5, 0.5, 0.5], ["O", "32e", 0.2643, 0.2643, 0.2643]], "relaxed_in": "r²SCAN", "starting_structure": "a calculated one from the Materials Project"}, "ground_state": {"method": "r²SCAN", "program": "dft", "energy_above_hull_meV_per_atom": 74, "band_gap_eV": 0.0, "magnetic_order": "antiferromagnetic", "kind_of_order_is_decided_in_this_method": false}, "notes_on_the_results": {"notes": ["The structure was relaxed as a metal's, since r²SCAN leaves it no gap.", "The remaining notes are on the crystal's structure and ground state.", "Another structure of this formula, one from the Materials Project in space group Cm, lies 8 meV per atom below the crystal.", "The magnetic order is undecided, since the lowest states are too close to rank with confidence.", "A distortion to a lower symmetry strains the crystal by up to 1.9% and shifts atoms by up to 0.05 Å, which is averaged out in the structure that is given."]}, "run_times": {"this_property": ["HSE06 single point with band energies, 4 runs (14 atoms, 5×5×5 k-mesh, spin-polarised): from 1.7 min (bands at 3 k-points) to 3.7 min (bands at 2 k-points) on 16 vCPUs, summing to 11 min."]}}